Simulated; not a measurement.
{"formula": "ZrPd7Sn2", "space_group": "I4/mmm", "property": "plasma frequency and Fermi velocity", "method": {"name": "r²SCAN", "program": "The DFT code and BoltzTraP2 26.3.1", "known_error": "In our tests on 28 metals, its plasma frequencies missed the measured ones by 13% in the median and were mostly too high, most of all in the magnets Fe and FeSn, at 1.7 and 2.6 times the measured."}, "notes": ["BoltzTraP2 interpolated the bands from 119 irreducible k-points. The sums over the Fermi surface are at 300 K, without spin–orbit coupling. The plasma frequency is Drude's, unscreened. All electrons are taken to have one mean free path λ, which isn't calculated. Correlations that make electrons heavier are left out."], "values": {"plasma_frequency_eV": 3.99, "rms_fermi_velocity_1e5_m_per_s": 6.1, "resistivity_times_mean_free_path_1e-16_ohm_m2": 20.2, "lowest_plasma_frequency_eV": 3.64, "highest_plasma_frequency_eV": 4.15, "resistivity_times_mean_free_path_along_best_axis_1e-16_ohm_m2": 18.3, "resistivity_times_mean_free_path_along_worst_axis_1e-16_ohm_m2": 25.4}, "structure": {"cell": {"a": 4.028, "c": 22.095}, "sites": [["Zr", "2a", 0, 0, 0], ["Pd", "2b", 0, 0, 0.5], ["Pd", "4d", 0, 0.5, 0.25], ["Pd", "8g", 0, 0.5, 0.0889], ["Sn", "4e", 0, 0, 0.3298]], "relaxed_in": "r²SCAN", "starting_structure": "a calculated one from the Alexandria database"}, "ground_state": {"method": "r²SCAN", "program": "dft", "energy_above_hull_meV_per_atom": 67, "magnetic_order": "none"}, "notes_on_the_results": {"notes": ["The plasma frequency is 4.15 eV in the ab plane and 3.64 along c, with a root mean square of 3.99. On their own k-mesh, these sums have 0.29 states per eV and atom at the Fermi level.", "The resistivity times λ is 18.3 × 10⁻¹⁶ Ω m² in the ab plane and 25.4 along c, with a harmonic mean of 20.2."]}, "run_times": {"this_property": ["r²SCAN single point with band energies (10 atoms, 256 k-points, bands at 60 k-points): 15 s on 4 vCPUs (AMD EPYC).", "r²SCAN single point with band energies, 2 runs (10 atoms, 256 k-points): 9 s (bands at 119 k-points) and 15 s (bands at 320 k-points) on 16 vCPUs (AMD EPYC).", "BoltzTraP2, band interpolation and Boltzmann transport, 2 runs (10 atoms, 4 bands): 7 s (60 irreducible k-points) and 7 s (119 irreducible k-points) on 4 vCPUs (AMD EPYC).", "Together these used 8.3 vCPU-minutes."]}}